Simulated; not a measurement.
{"formula": "Fe6NiRh", "space_group": "Cmmm", "property": "orbital make-up of the electronic states", "method": {"name": "r²SCAN, with Löwdin's projections of the states", "program": "our DFT code", "known_error": "In our tests on 61 crystals, our DFT code and VASP agreed within 0.05 eV on a centre and 1 point on a share nine times in ten, but another choice of orbitals often changes a share by 10 to 60% of itself, and typically moves a centre by 0.1 eV, or by 0.3 for an early metal's d and 0.7 for a metal's p."}, "notes": ["Our DFT code projects the states on free atoms' orbitals, made orthogonal by Löwdin's method, and our own script averages over energy, so counts and shares are approximate.", "A shell's centre is the mean energy of the middle 80% of its filled states, over all its element's atoms, and its marks are the means around their 10% and 90% points. Its count includes its share of the bonds, so a formally empty shell has one too.", "Energies are from the Fermi level, and states are counted down to −12 eV. A shell may have gaps between its marks, so its centre is a mean and needn't be a level. Weight in a distant band can pull a mark far out, and the centre too.", "Densities of states are of both spins, and are converged to about 5%, except beside narrow peaks and in dips. Those at the Fermi level are averaged over about 0.1 eV, so beside a steep edge they take in its tail.", "The rest of the states lies in shells that aren't named, such as most elements' outer s, or in no orbital, as between the atoms. Most metals' empty p shells aren't projected on, so their neighbours' counts and shares take in part of that weight.", "The remaining notes are on the crystal's structure and ground state.", "r²SCAN puts the magnetic metals Cr, Fe and Co too low in energy beside many of their compounds, so one that has been made can seem unstable, most of all where that element is among its competing phases.", "r²SCAN can give a metal moments that are too large, or that the real one lacks, and can choose the wrong order."], "caution": "The crystal's structure or ground state is in some doubt; see the notes after the results.", "values": {"filled_shells": {"Fe 3d": {"electrons_per_atom": 6.7, "centre_eV": -2.91, "lower_mark_eV": -5.1, "upper_mark_eV": -1.0}, "Ni 3d": {"electrons_per_atom": 8.7, "centre_eV": -3.21, "lower_mark_eV": -4.9, "upper_mark_eV": -2.0}, "Rh 4d": {"electrons_per_atom": 8.4, "centre_eV": -3.47, "lower_mark_eV": -5.6, "upper_mark_eV": -1.5}}, "states_at_the_fermi_level_per_eV_per_atom": 0.44, "mean_states_per_eV_per_atom_in_ranges_from_the_fermi_level": {"−1.5 to 0 eV": 0.86, "−0.3 to 0 eV": 0.41, "0 to 0.3 eV": 0.79, "0 to 1.5 eV": 0.84}, "shares_at_the_fermi_level_percent": {"Fe 3d": 59, "Ni 3d": 16, "Rh 4d": 5, "the rest": 20}, "states_at_the_fermi_level_per_eV_per_atom_of_its_element": {"Fe 3d": 0.35, "Ni 3d": 0.56, "Rh 4d": 0.19}}, "structure": {"cell": {"a": 5.74, "b": 8.237, "c": 4.107}, "sites": [["Fe", "4e", 0.25, 0.25, 0], ["Fe", "4h", 0.2449, 0, 0.5], ["Fe", "4j", 0, 0.2484, 0.5], ["Ni", "2a", 0, 0, 0], ["Rh", "2b", 0.5, 0, 0]], "relaxed_in": "r²SCAN", "starting_structure": "a calculated one from the Alexandria database"}, "ground_state": {"method": "r²SCAN", "program": "our DFT code", "energy_above_hull_meV_per_atom": 26, "magnetic_order": "ferromagnetic"}, "notes_on_the_results": {"notes": ["Within 1.5 eV of the Fermi level the density of states, per eV and atom and averaged over about 0.1 eV, is highest (1.32) at −1.25 eV. Within 1.5 eV of the Fermi level it is lowest (0.39) at −0.35 eV.", "The remaining notes are on the crystal's structure and ground state.", "The ground state leaves out spin–orbit coupling, which is strong on Rh, and can change or remove the moments, and with them the order and any gap."]}, "run_times": {"this_property": ["Our DFT code, r²SCAN single point with density of states (8 atoms, 576 k-points, 3,136-point k-mesh for the density of states, spin-polarised): 65 s on 16 vCPUs (AMD EPYC)."]}}